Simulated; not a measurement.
{"subject": "A step of wet etching: the Si–O bond of Si(OSiH₃)₂F–OSiH₃, attacked in water by H₃PO₄ with H₃O⁺, with 3 further water molecules", "context": "The cluster is a free molecule that stands for one site of SiO₂, with no lattice to hold it. The etchant is met in hot phosphoric acid. Clusters and etchants are crossed systematically, so this needn't be a workable etch, and one step's rate isn't a film's etch rate.", "cluster_smiles": "F[Si:1](O[SiH3])(O[SiH3])[O:2][SiH3]", "etchant_smiles": "[OH:3]P(O)(O)=O.[OH3+]", "numbered_atoms": "1 is the centre, 2 leaves it, and 3 or an atom like it attacks. Protons on N, O, S and halogens are free to move, so the names are of the starting forms.", "total_charge": 1, "method": {"search": "A learned potential (OrbMol-v2), with a correction for the solvent that we fitted to DFT, searched at random for the complexes, intermediates and saddles, with protons passing directly or by way of the other molecules. It kept only paths on which the named etchant breaks the named bond, though a water may bind the centre too, and which leave the cluster's other bonds whole. So an attack by another of the molecules, on another bond or on a capping group may be faster. Most of that search ran on a quicker network that we taught to copy the potential, which then refined the lowest. All structures are closed shells, so no path by way of radicals, or of the solid's own electrons and holes, was searched.", "structures_and_vibrations": "B3LYP-D4 in PySCF, in a C-PCM continuum of water with SMD's radii (but at least 2 Å for metals), then converged the lowest candidates, followed each saddle downhill to both its ends by relaxations in short steps, and gave the vibrations, by differences of its forces. Its basis is def2-SVP on H to F, and def2-TZVP on heavier atoms without the main groups' f functions, with diffuse functions on N, chalcogens and halogens. Every structure, vibration and energy here is from DFT or beyond. ", "energies": "Final energies are single points by PySCF, in the def2-TZVPD basis with density fitting, in SMD's continuum of water at 25 °C, with SMD18's radii for Br and I and at least 2 Å for each metal. Elements past Kr have def2's scalar-relativistic core potentials, and there is no other relativity, no spin–orbit coupling and no counterpoise correction. The second continuum is C-PCM, with 1.2 times the van der Waals radii (1.32 Å for H, and at least 2.4 Å for metals) and no surface tensions. The values in a vacuum are on the same structures. There most ions with two or more negative charges don't bind their last electrons, which only the basis holds in. CCSD(T) is a composite estimate of its basis limit in a vacuum, with ωB97M-V's solvation energy added: Hartree–Fock in quadruple zeta, MP2's correlation extrapolated from triple and quadruple zeta (both by PySCF), and Psi4's DLPNO-CCSD(T) less its local MP2 in triple zeta, with its normal cut-offs, but for a tight one on pairs and looser ones on triples. The bases are jun-cc-pV(n+d)Z for H, B to F and Al to Cl, cc-pwCVnZ for the d block, and aug-cc-pwCVnZ less its highest diffuse shell for the heavier p block, with core potentials from Cu on. The d block's outer cores and the heavier p block's d shells are correlated, and other cores are frozen. On 14 small reactions of ours, the local approximation was 0.014 eV (0.6% of their mean size) from canonical CCSD(T) on average, and at most 0.04 eV (3%), and bound every complex a little too weakly.", "charges_and_bond_orders": "Charges, Wiberg's bond orders (both in intrinsic atomic orbitals) and frontier levels are ωB97M-V's in SMD. Atoms are numbered by their lines in that point's own structure, and angles are in degrees.", "free_energies": "A free energy adds to each method's energy the zero-point and thermal terms of a rigid rotor and harmonic oscillator, with Grimme's free-rotor entropy for soft modes, at 1 mol/L. Each state is the lowest arrangement that was found for it, with no symmetry number or entropy of conformers, so values are for one bond. Changes of conformer and of hydrogen bonds, the moves of protons away from an intermediate's centre or within the reactants' and products' complexes, and a metal's uptake of water are all taken to be fast.", "barriers_and_rates": "The barrier is the largest rise in free energy along the path, from the separate reactants, their complex, or any intermediate that is reached before that rise's top. B3LYP-D4, with estimated thermal terms, judges which minima off the path are so reached. But where such a minimum seemed deep enough to raise the barrier, and its way in lay within about 30 kJ/mol of that top, ωB97M-V at 25 °C settles it for all methods. Every method's barrier is along the path that is lowest by ωB97M-V, which needn't be its own lowest. Rates are Eyring's, with no tunnelling or recrossing. The continuum is that of pure water at 25 °C at every temperature, which is a rough stand-in for a hot or concentrated bath, and its own entropy is counted in the energy. Bringing molecules together costs a gas's entropy here, so a barrier from the separate reactants probably grows too fast with temperature, by roughly 15 kJ/mol in 100 K, and these rates give no reliable activation energy."}, "known_errors": "These calculations missed their check against measurements, in every method. On 31 measured rates of molecules in water, ωB97M-V's barriers are 13 kJ/mol (17%) off on average, which is over a hundredfold in rate. It orders 49 of 53 clearly different pairs of molecules' rates rightly, but its differences are about as far off as the measured ones are large. Against 19 etch rates of Si, Ge and their compounds, each taken as one site's barrier, it's 27 kJ/mol (30%) off, and orders only 16 of 21 clear pairs rightly, so it doesn't predict selectivities. Its 22 activation energies are 30 kJ/mol (51%) too low on average. No molecule tested an oxidation, fluoride's attack on Si, or any bond of Si or Ge but Si–O, and nothing tested HfO₂, ZrO₂, a low-k film or any III–V compound but AlN. For Si–O bonds, ωB97M-V's barriers are 13 kJ/mol (19%) too high on average for four methylsiloxanes with H₃O⁺ and OH⁻, but 30 (30%) too low against six etch rates of silica. In our own tests, three new searches in place of the one, with an earlier and less thorough way of following them up, moved 102 barriers by 4 kJ/mol (6%) on average, 13 of them by over 10, and by at most 26. Converging and vibrating the structures again in a triple-zeta basis on every atom moved 21 smaller cases' barriers by 1.2 kJ/mol (1.4%) on average, and by at most 4. The forces leave out the grid's response. Adding it, on a finer grid, moved 34 structures' free energies by 0.3 kJ/mol on average (0.4% of a typical barrier), and by at most 3.", "separate_reactants": {"about": "The zero of every level is the cluster alone at 1 mol/L, and the etchant together with its waters at 1 mol/L, each in the continuum. That leaves out the coming together of H₃PO₄ and H₃O⁺ from a dilute bath, whose free energy is +10 kJ/mol by ωB97M-V at 1 mol/L, from three waters round each. The etchant's waters are arranged as in a further search, for forms with fewer hydrogen bonds, whose softer vibrations lower the free energy. ", "cluster": {"centre": "Si2", "centre's_charge": 2.02, "centre's_neighbours": [{"atoms": "Si2–O7", "group": "O(Si), which leaves", "length_ang": 1.605, "bond_order": 0.75, "charge": -1.02, "hydrogen_bonds_accepted": 0}, {"atoms": "Si2–F1", "group": "F", "length_ang": 1.605, "bond_order": 0.63, "charge": -0.58, "hydrogen_bonds_accepted": 0, "angle_from_the_leaving_atom": 107}, {"atoms": "Si2–O3", "group": "O(Si)", "length_ang": 1.606, "bond_order": 0.75, "charge": -1.02, "hydrogen_bonds_accepted": 0, "angle_from_the_leaving_atom": 112}, {"atoms": "Si2–O5", "group": "O(Si)", "length_ang": 1.606, "bond_order": 0.75, "charge": -1.02, "hydrogen_bonds_accepted": 0, "angle_from_the_leaving_atom": 112}], "highest_filled_eV": -11.24, "lowest_empty_eV": 0.705}, "etchant_with_its_waters": {"molecules": "H₄PO₄⁺ + 4 H₂O", "highest_filled_eV": -12.009, "imaginary_modes_counted_as_real_per_cm": ["22i"]}}, "mechanism": "associative: the centre takes a new group, and the bond breaks afterwards", "lowest_path_found": [{"point": "the reactants' complex", "molecules": "Si₄H₉O₃F + H₃PO₄ + H₃O⁺ + 3 H₂O", "free_energy_at_25_C_kJ_per_mol": {"ωB97M-V": 33.2, "PBE0-D3(BJ)": 32.5, "r²SCAN-D4": 34.5, "LC-ωPBE-D3(BJ)": 33.8, "ωB97M-V in C-PCM": 48.1}, "energy_without_thermal_terms_by_ωB97M-V_kJ_per_mol": -63.0, "centre": "Si2", "centre's_charge": 2.0, "centre's_neighbours": [{"atoms": "Si2–O7", "group": "O(Si), which leaves", "length_ang": 1.6, "bond_order": 0.77, "charge": -1.01, "hydrogen_bonds_accepted": 0}, {"atoms": "Si2–F1", "group": "F", "length_ang": 1.606, "bond_order": 0.63, "charge": -0.58, "hydrogen_bonds_accepted": 0, "angle_from_the_leaving_atom": 107}, {"atoms": "Si2–O3", "group": "O(Si)", "length_ang": 1.631, "bond_order": 0.71, "charge": -1.01, "hydrogen_bonds_accepted": 1, "angle_from_the_leaving_atom": 110}, {"atoms": "Si2–O5", "group": "O(Si)", "length_ang": 1.603, "bond_order": 0.76, "charge": -1.01, "hydrogen_bonds_accepted": 0, "angle_from_the_leaving_atom": 115}]}, {"point": "saddle 1", "what": "Between the two ends of its descents, Si2–O13 forms.", "unstable_mode_per_cm": "90i", "that_mode_mostly_changes": ["Si2–O13"], "free_energy_at_25_C_kJ_per_mol": {"ωB97M-V": 65.8, "PBE0-D3(BJ)": 70.0, "r²SCAN-D4": 70.1, "LC-ωPBE-D3(BJ)": 69.4, "ωB97M-V in C-PCM": 87.4}, "energy_without_thermal_terms_by_ωB97M-V_kJ_per_mol": -38.9, "centre": "Si2", "centre's_charge": 1.95, "centre's_neighbours": [{"atoms": "Si2–O7", "group": "O(Si), which leaves", "length_ang": 1.61, "bond_order": 0.77, "charge": -1.0, "hydrogen_bonds_accepted": 0}, {"atoms": "Si2–F1", "group": "F", "length_ang": 1.646, "bond_order": 0.57, "charge": -0.6, "hydrogen_bonds_accepted": 0, "angle_from_the_leaving_atom": 99}, {"atoms": "Si2–O3", "group": "O(Si)", "length_ang": 1.629, "bond_order": 0.72, "charge": -1.0, "hydrogen_bonds_accepted": 1, "angle_from_the_leaving_atom": 118}, {"atoms": "Si2–O5", "group": "O(Si)", "length_ang": 1.647, "bond_order": 0.69, "charge": -0.99, "hydrogen_bonds_accepted": 1, "angle_from_the_leaving_atom": 119}, {"atoms": "Si2–O13", "group": "O(P)", "length_ang": 2.321, "bond_order": 0.18, "charge": -1.0, "hydrogen_bonds_accepted": 0, "angle_from_the_leaving_atom": 80}]}, {"point": "intermediate 1", "what": "an adduct", "molecules": "Si₄H₁₂PO₇F + H₃O⁺ + 3 H₂O", "free_energy_at_25_C_kJ_per_mol": {"ωB97M-V": 57.2, "PBE0-D3(BJ)": 58.1, "r²SCAN-D4": 57.3, "LC-ωPBE-D3(BJ)": 57.0, "ωB97M-V in C-PCM": 85.5}, "energy_without_thermal_terms_by_ωB97M-V_kJ_per_mol": -47.7, "centre": "Si2", "centre's_charge": 1.91, "centre's_neighbours": [{"atoms": "Si2–O7", "group": "O(Si), which leaves", "length_ang": 1.642, "bond_order": 0.72, "charge": -1.01, "hydrogen_bonds_accepted": 0}, {"atoms": "Si2–F1", "group": "F", "length_ang": 1.706, "bond_order": 0.5, "charge": -0.62, "hydrogen_bonds_accepted": 0, "angle_from_the_leaving_atom": 92}, {"atoms": "Si2–O3", "group": "O(Si)", "length_ang": 1.661, "bond_order": 0.67, "charge": -1.01, "hydrogen_bonds_accepted": 1, "angle_from_the_leaving_atom": 120}, {"atoms": "Si2–O5", "group": "O(Si)", "length_ang": 1.681, "bond_order": 0.65, "charge": -0.97, "hydrogen_bonds_accepted": 1, "angle_from_the_leaving_atom": 120}, {"atoms": "Si2–O13", "group": "O(P)", "length_ang": 1.859, "bond_order": 0.42, "charge": -0.96, "hydrogen_bonds_accepted": 0, "angle_from_the_leaving_atom": 89}]}, {"point": "saddle 2", "what": "Between the two ends of its descents, H38 moves from O17 to O7.", "unstable_mode_per_cm": "210i", "that_mode_mostly_changes": ["O17–H38", "O7–H38"], "free_energy_at_25_C_kJ_per_mol": {"ωB97M-V": 69.0, "PBE0-D3(BJ)": 65.3, "r²SCAN-D4": 62.8, "LC-ωPBE-D3(BJ)": 66.1, "ωB97M-V in C-PCM": 80.3}, "energy_without_thermal_terms_by_ωB97M-V_kJ_per_mol": -22.8, "centre": "Si2", "centre's_charge": 1.93, "centre's_neighbours": [{"atoms": "Si2–O7", "group": "OH(Si), which leaves", "length_ang": 1.85, "bond_order": 0.43, "charge": -0.88, "hydrogen_bonds_accepted": 0}, {"atoms": "Si2–F1", "group": "F", "length_ang": 1.704, "bond_order": 0.5, "charge": -0.6, "hydrogen_bonds_accepted": 1, "angle_from_the_leaving_atom": 176}, {"atoms": "Si2–O3", "group": "O(Si)", "length_ang": 1.636, "bond_order": 0.72, "charge": -1.01, "hydrogen_bonds_accepted": 0, "angle_from_the_leaving_atom": 91}, {"atoms": "Si2–O5", "group": "O(Si)", "length_ang": 1.642, "bond_order": 0.7, "charge": -1.0, "hydrogen_bonds_accepted": 0, "angle_from_the_leaving_atom": 87}, {"atoms": "Si2–O11", "group": "O(P)", "length_ang": 1.699, "bond_order": 0.59, "charge": -0.95, "hydrogen_bonds_accepted": 0, "angle_from_the_leaving_atom": 86}], "other_changing_bonds": [{"atoms": "O7–H38", "length_ang": 1.14, "bond_order": 0.48}, {"atoms": "O17–H38", "length_ang": 1.288, "bond_order": 0.35}]}, {"point": "intermediate 2", "what": "an adduct", "molecules": "Si₄H₁₃PO₇F⁺ + 4 H₂O", "free_energy_at_25_C_kJ_per_mol": {"ωB97M-V": 65.4, "PBE0-D3(BJ)": 61.6, "r²SCAN-D4": 60.1, "LC-ωPBE-D3(BJ)": 62.3, "ωB97M-V in C-PCM": 76.3}, "energy_without_thermal_terms_by_ωB97M-V_kJ_per_mol": -28.4, "centre": "Si2", "centre's_charge": 1.93, "centre's_neighbours": [{"atoms": "Si2–O7", "group": "OH(Si), which leaves", "length_ang": 1.875, "bond_order": 0.4, "charge": -0.83, "hydrogen_bonds_accepted": 0}, {"atoms": "Si2–F1", "group": "F", "length_ang": 1.71, "bond_order": 0.5, "charge": -0.59, "hydrogen_bonds_accepted": 1, "angle_from_the_leaving_atom": 178}, {"atoms": "Si2–O3", "group": "O(Si)", "length_ang": 1.637, "bond_order": 0.71, "charge": -1.0, "hydrogen_bonds_accepted": 0, "angle_from_the_leaving_atom": 85}, {"atoms": "Si2–O5", "group": "O(Si)", "length_ang": 1.632, "bond_order": 0.73, "charge": -1.01, "hydrogen_bonds_accepted": 0, "angle_from_the_leaving_atom": 88}, {"atoms": "Si2–O13", "group": "O(P)", "length_ang": 1.684, "bond_order": 0.61, "charge": -0.95, "hydrogen_bonds_accepted": 0, "angle_from_the_leaving_atom": 87}]}, {"point": "saddle 3", "what": "Between the two ends of its descents, Si2–O7 breaks.", "unstable_mode_per_cm": "92i", "that_mode_mostly_changes": ["Si2–O7"], "free_energy_at_25_C_kJ_per_mol": {"ωB97M-V": 74.7, "PBE0-D3(BJ)": 73.9, "r²SCAN-D4": 74.0, "LC-ωPBE-D3(BJ)": 74.7, "ωB97M-V in C-PCM": 90.7}, "energy_without_thermal_terms_by_ωB97M-V_kJ_per_mol": -24.2, "centre": "Si2", "centre's_charge": 1.96, "centre's_neighbours": [{"atoms": "Si2–O7", "group": "OH(Si), which leaves", "length_ang": 2.231, "bond_order": 0.21, "charge": -0.85, "hydrogen_bonds_accepted": 0}, {"atoms": "Si2–F1", "group": "F", "length_ang": 1.656, "bond_order": 0.56, "charge": -0.59, "hydrogen_bonds_accepted": 1, "angle_from_the_leaving_atom": 179}, {"atoms": "Si2–O3", "group": "O(Si)", "length_ang": 1.618, "bond_order": 0.73, "charge": -1.0, "hydrogen_bonds_accepted": 0, "angle_from_the_leaving_atom": 80}, {"atoms": "Si2–O5", "group": "O(Si)", "length_ang": 1.609, "bond_order": 0.77, "charge": -1.0, "hydrogen_bonds_accepted": 0, "angle_from_the_leaving_atom": 84}, {"atoms": "Si2–O13", "group": "O(P)", "length_ang": 1.65, "bond_order": 0.65, "charge": -0.96, "hydrogen_bonds_accepted": 0, "angle_from_the_leaving_atom": 83}]}, {"point": "the products' complex", "molecules": "Si₃H₈PO₆F + SiH₄O + H₃O⁺ + 3 H₂O", "free_energy_at_25_C_kJ_per_mol": {"ωB97M-V": 49.7, "PBE0-D3(BJ)": 42.5, "r²SCAN-D4": 46.8, "LC-ωPBE-D3(BJ)": 48.0, "ωB97M-V in C-PCM": 70.8}, "energy_without_thermal_terms_by_ωB97M-V_kJ_per_mol": -45.7, "centre": "Si2", "centre's_charge": 2.02, "centre's_neighbours": [{"atoms": "Si2–O7", "group": "OH(Si), which leaves", "length_ang": 3.503, "bond_order": 0, "charge": -0.88, "hydrogen_bonds_accepted": 1}, {"atoms": "Si2–F1", "group": "F", "length_ang": 1.607, "bond_order": 0.63, "charge": -0.57, "hydrogen_bonds_accepted": 0}, {"atoms": "Si2–O3", "group": "O(Si)", "length_ang": 1.586, "bond_order": 0.79, "charge": -1.01, "hydrogen_bonds_accepted": 0}, {"atoms": "Si2–O5", "group": "O(Si)", "length_ang": 1.593, "bond_order": 0.78, "charge": -1.01, "hydrogen_bonds_accepted": 0}, {"atoms": "Si2–O13", "group": "O(P)", "length_ang": 1.638, "bond_order": 0.68, "charge": -0.97, "hydrogen_bonds_accepted": 0}]}], "barrier": {"at_25_C_kJ_per_mol": {"ωB97M-V": 74.7, "PBE0-D3(BJ)": 73.9, "r²SCAN-D4": 74.0, "LC-ωPBE-D3(BJ)": 74.7, "ωB97M-V in C-PCM": 90.7}, "range_over_the_methods_kJ_per_mol": 16.8, "that_range_as_percent_of_ωB97M-V's_barrier": 22, "by_ωB97M-V_it_runs": "from the separate reactants to saddle 3", "its_parts_by_ωB97M-V_kJ_per_mol": {"energy_in_a_vacuum": 20.6, "the_continuum": -44.8, "zero_point_energy": 22.5, "thermal_enthalpy": -10.3, "minus_T_times_entropy": 86.7}, "the_same_rise_by_the_structures'_B3LYP-D4_kJ_per_mol": 64.9}, "rates": [{"celsius": 25, "barrier_by_ωB97M-V_kJ_per_mol": 74.7, "log10_of_the_rate_per_second_with_1_mol_per_L_of_etchant_with_its_parts_together": {"ωB97M-V": -0.3, "PBE0-D3(BJ)": -0.2, "r²SCAN-D4": -0.2, "LC-ωPBE-D3(BJ)": -0.3, "ωB97M-V in C-PCM": -3.1}}, {"celsius": 80, "barrier_by_ωB97M-V_kJ_per_mol": 89.2, "log10_of_the_rate_per_second_with_1_mol_per_L_of_etchant_with_its_parts_together": {"ωB97M-V": -0.3, "PBE0-D3(BJ)": -0.2, "r²SCAN-D4": -0.2, "LC-ωPBE-D3(BJ)": -0.3, "ωB97M-V in C-PCM": -2.7}}, {"celsius": 160, "barrier_by_ωB97M-V_kJ_per_mol": 109.9, "log10_of_the_rate_per_second_with_1_mol_per_L_of_etchant_with_its_parts_together": {"ωB97M-V": -0.3, "PBE0-D3(BJ)": -0.2, "r²SCAN-D4": -0.2, "LC-ωPBE-D3(BJ)": -0.3, "ωB97M-V in C-PCM": -2.2}}], "net_reaction": {"about": "That bond's reaction with the neutral reagent, between separate molecules in the continuum with no explicit water, each at 1 mol/L but for water, which is pure. Against eight measured equilibria, ωB97M-V's net reactions are 28 kJ/mol (109%) too favourable for the four in which HF replaces a borate's OH, and 6 (47%) off on average for the rest.", "smiles": "F[Si](O[SiH3])(O[SiH3])O[SiH3] + O=P(O)(O)O >> O=P(O)(O)O[Si](F)(O[SiH3])O[SiH3] + O[SiH3]", "free_energy_at_25_C_kJ_per_mol": {"ωB97M-V": 15.3, "PBE0-D3(BJ)": 15.4, "r²SCAN-D4": 16.6, "LC-ωPBE-D3(BJ)": 13.8, "CCSD(T)": 17.0, "ωB97M-V in C-PCM": 20.5}, "energy_without_thermal_terms_by_ωB97M-V_kJ_per_mol": 4.8}, "other_saddles_or_held_points": {"about": "These are the structures' own B3LYP-D4 energies, with no thermal terms, above the reactants' complex. None is on the paths above.", "list": [{"between": ["intermediate 1", "an adduct"], "is_a_saddle": true, "energy_kJ_per_mol": 52.9, "changing_bonds_ang": ["O–H 1.28", "O–H 1.14"]}]}, "starts_in_the_search": 10486, "series": ["Si–OSiH₃, with F or OSiH₃ on the centre, in which what changes is the number of OSiH₃ groups on the centre", "Si(OSiH₃)₂R–OSiH₃, in which what changes is the group R on the centre", "Si(OSiH₃)₂F–OSiH₃ with each etchant"], "structures_ang": {"the separate cluster": ["F -1.086 2.367 -0.563", "Si -0.433 0.937 -0.238", "O 0.934 1.213 0.558", "Si 2.558 0.988 0.772", "O -1.490 0.125 0.658", "Si -1.911 -0.629 2.069", "O -0.168 0.209 -1.644", "Si -0.313 -1.086 -2.662", "H 3.202 2.317 0.859", "H 2.765 0.236 2.030", "H 3.104 0.226 -0.376", "H -2.403 -1.984 1.737", "H -2.980 0.158 2.723", "H -0.724 -0.715 2.952", "H 1.004 -1.755 -2.765", "H -0.735 -0.583 -3.988", "H -1.322 -2.026 -2.122"], "the reactants' complex": ["F -1.257 4.377 -0.850", "Si -0.901 2.851 -0.497", "O -1.847 1.929 -1.453", "Si -2.165 1.700 -3.083", "O 0.656 2.672 -0.834", "Si 1.959 1.713 -1.185", "O -1.287 2.634 1.041", "Si -0.928 2.017 2.536", "O -1.044 -1.503 -1.509", "P -1.186 -0.980 -0.045", "O -1.321 -2.246 0.861", "O -2.617 -0.320 -0.006", "O -0.101 -0.043 0.370", "O 1.707 -0.992 1.880", "O -0.276 -2.081 3.284", "O 2.691 -2.740 0.341", "O 1.374 -2.326 -2.076", "H -0.902 1.357 -3.773", "H -3.135 0.590 -3.165", "H -2.735 2.947 -3.639", "H 2.557 1.191 0.061", "H 1.557 0.612 -2.085", "H 2.939 2.582 -1.876", "H 0.526 1.785 2.659", "H -1.354 3.038 3.522", "H -1.686 0.770 2.763", "H -0.119 -1.829 -1.761", "H -0.994 -2.172 1.810", "H -2.636 0.554 -0.457", "H 1.119 -1.457 2.542", "H 1.034 -0.523 1.259", "H 2.155 -1.720 1.285", "H -0.710 -1.465 3.898", "H -0.200 -2.924 3.763", "H 2.263 -2.610 -0.540", "H 3.643 -2.636 0.187", "H 1.836 -1.638 -2.585", "H 1.388 -3.116 -2.643"], "saddle 1": ["F -1.037 3.282 -0.543", "Si -0.667 1.765 -0.022", "O -1.893 0.941 -0.709", "Si -2.312 0.411 -2.230", "O 0.802 1.629 -0.754", "Si 1.595 2.723 -1.757", "O -0.720 2.030 1.566", "Si -0.208 1.375 3.000", "O -0.933 -2.263 -0.683", "P -0.608 -1.723 0.761", "O 0.392 -2.734 1.431", "O -1.931 -1.944 1.550", "O -0.067 -0.336 0.760", "O 2.446 -0.481 -0.676", "O 1.219 -2.129 -2.263", "O -3.689 -0.106 1.257", "O 2.758 -1.547 1.677", "H -1.111 -0.107 -2.921", "H -3.332 -0.643 -2.063", "H -2.874 1.548 -2.996", "H 0.759 2.996 -2.946", "H 1.876 3.970 -1.014", "H 2.853 2.058 -2.151", "H -1.062 0.244 3.416", "H 1.215 0.973 2.935", "H -0.351 2.469 3.991", "H -0.165 -2.233 -1.322", "H 1.307 -2.359 1.585", "H -2.651 -1.218 1.456", "H 2.029 -1.169 -1.299", "H 2.605 -0.908 0.233", "H 1.756 0.237 -0.558", "H 1.646 -2.985 -2.435", "H 1.057 -1.732 -3.136", "H -3.231 0.458 0.604", "H -3.780 0.444 2.052", "H 2.743 -0.866 2.373", "H 3.563 -2.070 1.829"], "intermediate 1": ["F -0.859 2.970 -0.679", "Si -0.564 1.426 -0.015", "O -1.985 0.825 -0.629", "Si -2.799 1.001 -2.061", "O 0.858 1.313 -0.904", "Si 1.461 2.417 -2.017", "O -0.531 2.020 1.515", "Si -0.254 1.434 3.033", "O -0.638 -2.104 -1.043", "P -0.602 -1.698 0.464", "O 0.399 -2.631 1.206", "O -2.000 -2.042 1.009", "O -0.182 -0.257 0.675", "O 2.660 -0.510 -0.537", "O 1.756 -2.364 -2.130", "O -3.638 -0.189 1.446", "O 2.638 -1.467 1.895", "H -1.838 0.992 -3.187", "H -3.725 -0.149 -2.172", "H -3.575 2.263 -2.074", "H 0.508 2.623 -3.127", "H 1.805 3.697 -1.363", "H 2.693 1.780 -2.535", "H -1.252 0.404 3.403", "H 1.113 0.871 3.150", "H -0.380 2.587 3.956", "H 0.252 -2.208 -1.499", "H 1.262 -2.216 1.524", "H -2.681 -1.282 1.231", "H 2.389 -1.272 -1.148", "H 2.702 -0.858 0.411", "H 1.915 0.180 -0.596", "H 2.127 -3.259 -2.046", "H 1.832 -2.132 -3.071", "H -3.250 0.464 0.830", "H -3.540 0.195 2.332", "H 2.537 -0.796 2.593", "H 3.386 -2.028 2.161"], "saddle 2": ["F 0.445 -2.229 0.848", "Si -0.231 -1.087 -0.221", "O 1.065 -1.165 -1.217", "Si 1.466 -0.954 -2.803", "O -1.586 -1.987 -0.441", "Si -2.196 -3.442 0.059", "O -1.034 0.189 -1.294", "Si -2.566 0.060 -1.989", "O 0.049 2.020 2.559", "P 0.631 0.652 2.157", "O -0.214 0.104 0.990", "O 2.115 0.732 1.723", "O 0.564 -0.199 3.429", "O 1.491 -2.514 3.348", "O 2.624 2.024 -0.445", "O -1.162 3.504 0.859", "O 0.035 2.368 -1.318", "H 0.379 -1.452 -3.679", "H 2.705 -1.725 -3.051", "H 1.711 0.480 -3.087", "H -2.363 -3.452 1.531", "H -1.300 -4.547 -0.354", "H -3.514 -3.592 -0.598", "H -2.731 1.336 -2.722", "H -3.613 -0.054 -0.954", "H -2.613 -1.071 -2.936", "H -0.436 2.602 1.869", "H -0.387 2.873 -0.580", "H 2.340 1.236 0.862", "H 1.279 -2.702 2.412", "H 1.001 -1.159 3.438", "H 2.460 -2.553 3.412", "H 3.074 2.865 -0.262", "H 3.207 1.546 -1.058", "H -2.125 3.367 0.861", "H -1.030 4.452 1.032", "H 0.985 2.266 -1.064", "H -0.526 1.209 -1.314"], "intermediate 2": ["F -1.433 -0.108 1.795", "Si -1.005 0.218 0.171", "O -2.021 1.496 0.067", "Si -3.061 2.334 1.049", "O -1.330 -1.305 -0.318", "Si -1.910 -2.702 0.352", "O -0.547 0.627 -1.600", "Si -0.929 2.064 -2.425", "O 1.919 0.605 2.751", "P 1.830 0.028 1.331", "O 1.707 -1.516 1.462", "O 3.089 0.448 0.580", "O 0.591 0.568 0.579", "O 1.231 -0.915 -2.571", "O 1.850 -2.860 -0.754", "O -0.207 0.741 4.074", "O 3.090 0.899 -1.818", "H -4.173 1.456 1.480", "H -3.584 3.458 0.242", "H -2.337 2.852 2.232", "H -1.017 -3.173 1.434", "H -3.276 -2.488 0.884", "H -1.948 -3.708 -0.734", "H -0.480 3.225 -1.634", "H -2.375 2.110 -2.708", "H -0.155 1.958 -3.681", "H 1.045 0.670 3.332", "H 1.765 -2.063 0.606", "H 2.441 0.268 -2.225", "H 1.417 -1.689 -1.981", "H 1.098 -1.263 -3.467", "H 0.128 -0.019 -2.033", "H 1.285 -3.651 -0.763", "H 2.752 -3.189 -0.908", "H -0.412 1.656 4.327", "H -0.856 0.508 3.379", "H 2.754 1.791 -2.007", "H 3.067 0.666 -0.501"], "saddle 3": ["F 2.459 1.582 -0.028", "Si 1.449 0.303 -0.324", "O 2.166 -0.802 0.614", "Si 3.345 -0.946 1.771", "O 1.597 0.275 -1.926", "Si 1.296 -0.643 -3.272", "O 0.083 -1.426 -0.668", "Si 0.334 -2.943 0.000", "O -1.918 2.180 1.098", "P -0.797 1.186 1.541", "O 0.056 1.901 2.621", "O -1.305 -0.104 2.094", "O 0.071 1.007 0.249", "O -2.680 1.894 -1.388", "O 1.674 3.655 1.713", "O -2.422 -0.809 -1.363", "O -3.096 -1.425 1.011", "H 3.325 -2.351 2.227", "H 4.664 -0.614 1.184", "H 3.045 -0.032 2.896", "H 1.803 -2.020 -3.085", "H -0.153 -0.661 -3.569", "H 2.023 0.011 -4.383", "H 1.632 -3.460 -0.477", "H 0.302 -2.893 1.476", "H -0.769 -3.805 -0.489", "H -2.242 2.094 0.143", "H 0.685 2.652 2.299", "H -2.356 -0.854 1.516", "H -2.086 2.358 -2.001", "H -3.571 2.227 -1.587", "H -0.839 -1.197 -0.970", "H 2.340 3.941 2.358", "H 2.158 3.108 1.065", "H -2.542 0.167 -1.483", "H -2.804 -1.243 -2.142", "H -2.951 -1.220 0.013", "H -3.975 -1.092 1.266"], "the products' complex": ["F 2.586 1.834 1.147", "Si 1.610 0.832 0.357", "O 2.125 0.711 -1.138", "Si 2.376 0.988 -2.747", "O 1.606 -0.561 1.130", "Si 1.362 -1.566 2.423", "O -0.335 -1.604 -1.241", "Si 0.837 -2.727 -1.579", "O -2.267 2.262 0.405", "P -1.142 1.822 1.272", "O -0.774 2.900 2.321", "O -1.394 0.504 2.073", "O 0.140 1.554 0.380", "O -3.327 0.430 -1.020", "O 1.214 2.422 3.857", "O -2.296 -1.385 0.531", "O -1.658 0.034 -2.984", "H 1.212 0.483 -3.507", "H 2.535 2.444 -2.962", "H 3.605 0.269 -3.146", "H 1.294 -0.756 3.661", "H 0.104 -2.313 2.223", "H 2.508 -2.499 2.483", "H 2.057 -2.087 -2.125", "H 1.143 -3.395 -0.296", "H 0.343 -3.724 -2.562", "H -2.952 1.230 -0.493", "H 0.017 2.705 2.952", "H -1.753 -0.279 1.536", "H -3.098 -0.365 -0.434", "H -2.740 0.327 -1.842", "H -0.722 -1.041 -1.954", "H 1.154 1.526 4.228", "H 2.014 2.408 3.305", "H -2.684 -2.204 0.876", "H -1.534 -1.631 -0.062", "H -1.150 0.811 -3.271", "H -2.015 -0.359 -3.797"]}, "run_times": ["search by a learned potential (OrbMol-v2) plus a model of solvation (38 atoms): 961 s on 32 vCPUs (AMD EPYC).", "convergence of saddles, with the descents to their ends, by B3LYP-D4 in C-PCM water, in PySCF, 4 runs (38 atoms): 1,550 to 2,181 s each on 16 vCPUs (AMD EPYC, Intel Xeon).", "relaxation of the lowest candidates by B3LYP-D4 in C-PCM water, in PySCF, 6 runs (38 atoms): 167 to 1,259 s each on 16 vCPUs (AMD EPYC, Intel Xeon).", "vibrations by B3LYP-D4 in C-PCM water, in PySCF, 16 runs (38 atoms): 927 to 1,424 s each on 32 vCPUs (AMD EPYC).", "def2-TZVPD single points in PySCF, in four functionals in SMD water, and in ωB97M-V also in C-PCM and a vacuum, 8 runs (38 atoms): 672 to 1,071 s each on 16 vCPUs (AMD EPYC, Intel Xeon).", "search by a learned potential (OrbMol-v2) plus a model of solvation, 4 runs (17 to 21 atoms): 192 to 1,065 s each on 16 vCPUs (AMD EPYC, Intel Xeon).", "relaxation of the lowest candidates by B3LYP-D4 in C-PCM water, in PySCF, 4 runs (17 to 21 atoms): 169 to 430 s each on 8 vCPUs (AMD EPYC).", "vibrations by B3LYP-D4 in C-PCM water, in PySCF, 4 runs (17 to 21 atoms): 227 to 484 s each on 16 vCPUs (AMD EPYC, Intel Xeon).", "def2-TZVPD single points in PySCF, in four functionals in SMD water, and in ωB97M-V also in C-PCM and a vacuum, 6 runs (6 to 21 atoms): 39 to 501 s each on 4 vCPUs (AMD EPYC, Intel Xeon).", "search by a learned potential (OrbMol-v2) plus a model of solvation, 2 runs (6 to 8 atoms): 18 to 161 s each on 4 vCPUs (AMD EPYC).", "relaxation of the lowest candidates by B3LYP-D4 in C-PCM water, in PySCF, 2 runs (6 to 8 atoms): 17 to 66 s each on 4 vCPUs (AMD EPYC).", "vibrations by B3LYP-D4 in C-PCM water, in PySCF, 2 runs (6 to 8 atoms): 21 to 79 s each on 4 vCPUs (AMD EPYC)."]}